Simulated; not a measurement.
{"material": "amorphous SiO₂/largely crystalline HfO₂ with an oxide layer of 75% Al and 25% Ho", "family": "dipole layers between amorphous silica and largely crystalline hafnia", "design": {"dopant": "Al", "codopant": "Ho", "share": 25}, "added_cations_1e14_per_cm2": {"Al": 5.44, "Ho": 1.81}, "method": "Learned potentials made this structure. NEP89 quenched the two films, and PET-MAD relaxed them, and then, with every mass set to 25 u, melted the middle of the stack at 5000 K, held it at 3200 K for 4.5 ps, cooled it to 1400 K in 9 ps and then to 100 K, and relaxed it. r²SCAN in our DFT code at 500 eV (PAW, Γ point, dipole correction) then relaxed it for up to 12 steps, towards 0.12 eV/Å. Atoms tagged 0 stayed where the potentials put them, and those tagged 2 moved as one body. The undoped stacks' and crystalline oxides' values were calculated beforehand in our DFT code, with the same PAW files. A threshold shift is the vacuum step of a blank, which is the same stack with a layer of HfO₂, less this stack's. The learned potential is poor for open 4f shells, so it melted Y in place of Ho, and only the DFT relaxation tells the two apart. There Ho is trivalent, with its 4f electrons held in the core, so their levels are left out of the gap.", "check_against_measurements": "This method missed its check: for six elements, differences between mean shifts were 0.32 V off, where 0.25 was allowed and predicting no change gives 0.44. That supports a large change's direction, and not its size. The other quantities are unchecked. Measured with Al alone, in other stacks: +40 mV for each 10¹⁴/cm² (Suarez-Segovia et al., IEEE Electron Device Letters), and +0.12 V for 0.56 nm of its oxide (Zheng et al., IEEE Transactions on Electron Devices, 2022). No measured shift was compared for Ho.", "limits": "There is no silicon channel, gate metal or fixed charge, and the layer was put at the interface by hand. The potentials have no explicit long-range electrostatics. PET-MAD's energies favour large dipoles more than r²SCAN's do, so it probably exaggerates differences between layers. The slab's free faces can set its gap. The melt's height is fixed by an assumed volume for each oxide, which the added thickness mostly repeats.", "note": "This is one small glass. Its step scatters from glass to glass by 0.6 to 1.2 V, depending on the layer, so only the mean of many is a prediction. A state's shares are as our DFT code divides it among the atoms, and another division would give other shares.", "caution": "Some of these results are doubtful; see the notes after them.", "zero_of_the_shifts": "The blank only adds HfO₂ to HfO₂, which should shift nothing, yet its vacuum step lies 0.26 ± 0.05 V from that of the stack with no layer, for an unknown cause. So the zero of these shifts is unsure by about that much, and those from the blank were mostly more negative than the measured ones.", "threshold_shift_of_all_cells_V": {"mean": 0.084, "standard_error": 0.072, "cells": 127, "mean_from_the_stack_with_no_layer": 0.348}, "r2SCAN": {"vacuum_step_hafnia_less_silica_eV": -3.129, "slab_gap_eV": 3.724, "highest_filled_state_shares": {"Si": 0.03, "O": 0.97, "Hf": 0.0, "Al": 0.0, "Ho": 0.0}, "lowest_empty_state_shares": {"Si": 0.0, "O": 0.4, "Hf": 0.6, "Al": 0.0, "Ho": 0.0}, "threshold_shift_V": 0.824, "largest_force_left_eV_per_angstrom": 0.086, "dopants": {"Al": {"effective_coordination_number": 3.81, "oxygen_bond_angstrom": 1.766, "share_of_its_oxygens_on_Si": 0.37, "share_of_its_oxygens_on_Hf": 0.53}, "Ho": {"effective_coordination_number": 5.91, "oxygen_bond_angstrom": 2.324, "share_of_its_oxygens_on_Si": 0.25, "share_of_its_oxygens_on_Hf": 0.83}}, "Si_O_Si_bridges": 43, "oxygens_on_one_Si": 10, "O_O_bonds": 0}, "structure_from_the_learned_potentials": {"cell_angstrom": [10.5, 10.5, 29.0], "elements": "Si O Si Si Si O O Si O O Si O O O O O Si O Si O O O O Si O Si Si O O O O Si O O O Si Si Si O O O Si Si Si Si O Si O O O O O O Si O O Si O O O O O O O O O Si O O Si O O Hf Hf O O O O Hf O Hf O O O O O O O Hf O O O O Hf Hf O O O Hf Hf O O Hf Hf O O O Hf O O O O O O O Hf Hf O Hf O O O O O O O O Hf O Hf O Hf Hf O O Hf O Hf O Hf O Hf Hf O Al Ho O O O O Al Al O O Al Al O O Al Ho O O O O", "tags": "00010100000110000111010101100011010000111011011010101100001101001110101121222121112211121121222212212221221122112221221111221112121121122122111111111111111111111111", "positions_angstrom": [[4.517, 4.554, 6.327], [3.075, 4.313, 7.02], [4.161, 9.939, 6.344], [0.05, 8.086, 12.258], [8.043, 7.101, 6.41], [4.3, 0.748, 10.35], [4.951, 3.144, 5.67], [3.866, 0.668, 8.825], [1.1, 3.578, 8.687], [8.564, 9.489, 8.776], [5.426, 1.963, 6.688], [8.167, 10.097, 11.247], [4.621, 3.228, 11.348], [9.339, 2.092, 8.415], [1.422, 2.11, 6.58], [8.844, 5.83, 5.813], [1.598, 0.598, 7.16], [9.474, 7.317, 13.172], [4.924, 1.649, 11.525], [9.912, 8.193, 10.742], [9.036, 8.365, 6.472], [4.417, 5.653, 12.158], [6.899, 2.22, 7.253], [9.312, 3.482, 12.221], [2.257, 0.732, 8.639], [5.327, 6.669, 11.263], [9.27, 9.596, 10.226], [7.51, 6.721, 7.907], [4.508, 1.939, 8.041], [8.569, 0.456, 6.518], [1.521, 1.607, 11.828], [1.069, 0.106, 11.461], [5.689, 4.797, 7.434], [4.204, 7.852, 11.038], [2.621, 10.382, 6.125], [6.006, 6.187, 8.206], [9.541, 4.578, 6.529], [8.461, 1.982, 7.034], [4.608, 8.166, 15.593], [5.708, 6.1, 9.782], [10.486, 0.187, 10.262], [9.264, 9.726, 7.308], [4.29, 4.138, 12.647], [2.919, 8.418, 11.834], [1.624, 3.633, 7.134], [7.179, 10.486, 13.518], [7.674, 0.766, 12.228], [5.227, 0.574, 5.872], [6.682, 6.992, 12.059], [0.638, 4.596, 6.27], [2.774, 3.737, 13.08], [5.017, 7.252, 7.485], [0.352, 9.707, 12.695], [3.292, 8.694, 14.798], [9.304, 4.631, 8.162], [4.519, 5.859, 5.336], [5.155, 7.275, 5.859], [0.322, 10.137, 7.353], [8.367, 4.683, 12.739], [6.506, 1.514, 11.426], [6.736, 7.377, 5.475], [1.589, 7.48, 12.125], [4.384, 8.617, 5.438], [4.37, 9.854, 7.984], [2.327, 9.687, 11.022], [9.693, 3.599, 10.622], [1.579, 2.65, 13.086], [8.979, 3.137, 6.012], [3.537, 8.978, 13.252], [10.008, 3.449, 9.047], [1.826, 1.658, 14.366], [0.197, 3.488, 13.099], [3.702, 2.84, 22.144], [2.182, 6.52, 19.337], [8.945, 1.429, 21.658], [3.704, 1.468, 23.618], [1.955, 3.958, 21.842], [3.675, 2.622, 20.11], [0.203, 2.843, 22.139], [8.864, 10.112, 19.031], [5.227, 1.398, 19.555], [7.063, 5.309, 19.454], [5.451, 1.429, 21.658], [3.7, 6.727, 23.589], [0.085, 8.988, 16.378], [0.09, 5.966, 16.235], [7.148, 7.89, 20.011], [1.957, 9.214, 21.83], [5.486, 6.564, 19.569], [5.588, 4.968, 16.814], [7.203, 4.288, 23.662], [0.306, 7.878, 20.015], [3.699, 4.285, 23.664], [0.206, 8.098, 22.11], [5.451, 5.436, 23.228], [8.951, 3.955, 21.847], [5.825, 7.541, 17.741], [3.708, 9.524, 23.648], [8.955, 0.173, 23.236], [0.086, 9.063, 18.389], [5.45, 3.956, 21.852], [0.205, 4.288, 23.657], [7.205, 8.094, 22.114], [3.762, 4.044, 17.551], [0.202, 6.728, 23.582], [5.448, 6.683, 21.636], [0.48, 5.407, 19.357], [9.082, 6.189, 19.51], [5.46, 9.212, 21.833], [1.955, 6.687, 21.632], [3.663, 2.989, 15.943], [5.358, 2.782, 18.163], [7.2, 1.47, 23.619], [0.207, 9.525, 23.648], [0.204, 1.469, 23.609], [8.938, 1.544, 19.517], [3.707, 8.095, 22.112], [7.2, 6.728, 23.59], [7.072, 3.869, 17.958], [3.471, 0.377, 18.965], [2.341, 5.514, 17.469], [9.01, 7.61, 18.132], [8.947, 6.684, 21.632], [7.209, 9.525, 23.653], [0.113, 2.483, 20.013], [3.811, 7.912, 19.825], [0.77, 0.458, 18.216], [1.954, 5.436, 23.221], [3.939, 5.329, 19.383], [7.2, 2.842, 22.145], [1.993, 3.072, 18.08], [7.382, 8.914, 18.255], [8.952, 5.436, 23.223], [9.011, 4.62, 18.149], [7.177, 2.445, 20.013], [5.458, 0.174, 23.237], [1.958, 1.431, 21.656], [0.448, 4.46, 17.382], [8.955, 9.213, 21.831], [1.958, 0.174, 23.234], [5.94, 10.229, 18.648], [1.96, 1.676, 19.445], [4.031, 1.381, 14.902], [7.537, 3.659, 15.851], [7.964, 6.377, 13.08], [0.568, 0.617, 15.784], [5.696, 0.744, 15.715], [4.363, 1.238, 12.985], [8.201, 2.127, 17.766], [8.802, 0.79, 15.528], [8.737, 2.426, 16.092], [6.274, 4.657, 15.137], [10.42, 2.815, 16.273], [2.999, 10.114, 15.677], [7.219, 0.003, 15.214], [0.97, 7.43, 16.192], [6.913, 6.311, 14.768], [1.886, 8.008, 17.877], [6.204, 7.527, 15.875], [3.993, 9.162, 17.783], [5.287, 3.921, 13.924], [7.256, 8.949, 16.146], [2.114, 7.661, 14.972], [8.746, 1.97, 12.523]]}, "structure_after_r2SCAN": {"cell_angstrom": [10.5, 10.5, 29.0], "elements": "Si O Si Si Si O O Si O O Si O O O O O Si O Si O O O O Si O Si Si O O O O Si O O O Si Si Si O O O Si Si Si Si O Si O O O O O O Si O O Si O O O O O O O O O Si O O Si O O Hf Hf O O O O Hf O Hf O O O O O O O Hf O O O O Hf Hf O O O Hf Hf O O Hf Hf O O O Hf O O O O O O O Hf Hf O Hf O O O O O O O O Hf O Hf O Hf Hf O O Hf O Hf O Hf O Hf Hf O Al Ho O O O O Al Al O O Al Al O O Al Ho O O O O", "tags": "00010100000110000111010101100011010000111011011010101100001101001110101121222121112211121121222212212221221122112221221111221112121121122122111111111111111111111111", "positions_angstrom": [[4.517, 4.554, 6.327], [3.075, 4.313, 7.02], [4.161, 9.939, 6.344], [0.097, 8.009, 12.19], [8.043, 7.101, 6.41], [4.338, 0.675, 10.338], [4.951, 3.144, 5.67], [3.866, 0.668, 8.825], [1.1, 3.578, 8.687], [8.564, 9.489, 8.776], [5.426, 1.963, 6.688], [8.201, 10.012, 11.28], [4.602, 3.159, 11.274], [9.339, 2.092, 8.415], [1.422, 2.11, 6.58], [8.844, 5.83, 5.813], [1.598, 0.598, 7.16], [9.532, 7.23, 13.106], [4.985, 1.606, 11.464], [9.948, 8.155, 10.691], [9.036, 8.365, 6.472], [4.373, 5.601, 12.094], [6.899, 2.22, 7.253], [9.376, 3.381, 12.228], [2.257, 0.732, 8.639], [5.348, 6.602, 11.246], [9.284, 9.562, 10.211], [7.51, 6.721, 7.907], [4.508, 1.939, 8.041], [8.569, 0.456, 6.518], [1.594, 1.53, 11.794], [1.11, 0.042, 11.426], [5.689, 4.797, 7.434], [4.266, 7.816, 11.003], [2.621, 10.382, 6.125], [6.006, 6.187, 8.206], [9.541, 4.578, 6.529], [8.461, 1.982, 7.034], [4.664, 7.882, 15.465], [5.735, 6.04, 9.778], [10.491, 0.157, 10.272], [9.264, 9.726, 7.308], [4.31, 4.075, 12.578], [2.952, 8.349, 11.758], [1.624, 3.633, 7.134], [7.098, 10.465, 13.475], [7.686, 0.715, 12.204], [5.227, 0.574, 5.872], [6.701, 6.887, 12.066], [0.638, 4.596, 6.27], [2.823, 3.638, 13.085], [5.017, 7.252, 7.485], [0.42, 9.623, 12.682], [3.318, 8.392, 14.71], [9.304, 4.631, 8.162], [4.519, 5.859, 5.336], [5.155, 7.275, 5.859], [0.322, 10.137, 7.353], [8.43, 4.574, 12.761], [6.572, 1.503, 11.36], [6.736, 7.377, 5.475], [1.628, 7.402, 12.029], [4.384, 8.617, 5.438], [4.37, 9.854, 7.984], [2.356, 9.623, 10.963], [9.727, 3.544, 10.637], [1.651, 2.528, 13.081], [8.979, 3.137, 6.012], [3.532, 8.886, 13.211], [10.008, 3.449, 9.047], [1.898, 1.451, 14.307], [0.258, 3.349, 13.118], [3.794, 2.47, 21.985], [2.272, 6.205, 19.149], [9.037, 1.059, 21.499], [3.796, 1.097, 23.459], [2.046, 3.588, 21.682], [3.757, 2.282, 19.974], [0.295, 2.473, 21.98], [8.95, 9.802, 18.872], [5.325, 1.12, 19.381], [7.145, 5.004, 19.274], [5.542, 1.059, 21.499], [3.791, 6.357, 23.43], [0.174, 8.643, 16.207], [0.138, 5.637, 16.095], [7.252, 7.546, 19.862], [2.049, 8.844, 21.671], [5.566, 6.249, 19.411], [5.737, 4.736, 16.623], [7.294, 3.918, 23.503], [0.398, 7.557, 19.848], [3.79, 3.915, 23.505], [0.297, 7.728, 21.951], [5.542, 5.066, 23.069], [9.042, 3.585, 21.688], [5.876, 7.266, 17.614], [3.8, 9.154, 23.489], [9.047, -0.197, 23.077], [0.174, 8.743, 18.204], [5.542, 3.585, 21.693], [0.296, 3.918, 23.498], [7.297, 7.724, 21.955], [3.889, 3.809, 17.291], [0.293, 6.357, 23.423], [5.54, 6.312, 21.477], [0.579, 5.094, 19.179], [9.163, 5.877, 19.337], [5.551, 8.842, 21.674], [2.046, 6.317, 21.473], [3.866, 2.69, 15.736], [5.431, 2.565, 18.036], [7.291, 1.1, 23.46], [0.298, 9.155, 23.489], [0.296, 1.099, 23.45], [9.033, 1.226, 19.338], [3.798, 7.725, 21.952], [7.291, 6.358, 23.431], [7.163, 3.589, 17.768], [3.566, 0.12, 18.731], [2.421, 5.228, 17.264], [9.09, 7.299, 17.974], [9.038, 6.314, 21.474], [7.301, 9.154, 23.494], [0.207, 2.166, 19.847], [3.892, 7.595, 19.681], [0.819, 0.153, 18.046], [2.046, 5.066, 23.062], [4.028, 5.024, 19.175], [7.291, 2.471, 21.986], [2.149, 2.783, 17.889], [7.46, 8.617, 18.13], [9.044, 5.065, 23.064], [9.111, 4.294, 18.009], [7.269, 2.102, 19.868], [5.549, -0.197, 23.078], [2.05, 1.061, 21.497], [0.537, 4.132, 17.219], [9.046, 8.842, 21.672], [2.049, -0.197, 23.075], [6.024, 9.905, 18.579], [2.055, 1.385, 19.237], [4.039, 1.004, 14.797], [7.65, 3.357, 15.671], [8.031, 6.274, 13.027], [0.589, 0.262, 15.576], [5.638, 0.314, 15.735], [4.465, 1.15, 12.928], [8.258, 1.826, 17.606], [8.84, 0.455, 15.428], [8.824, 2.109, 15.937], [6.473, 4.447, 14.942], [10.503, 2.458, 16.157], [2.957, 9.762, 15.63], [7.206, -0.264, 15.15], [1.052, 7.079, 16.024], [7.071, 6.123, 14.684], [1.981, 7.698, 17.712], [6.258, 7.252, 15.775], [4.092, 8.885, 17.633], [5.406, 3.88, 13.747], [7.316, 8.667, 16.038], [2.212, 7.276, 14.812], [8.786, 1.879, 12.549]]}, "notes_on_the_results": {"known_limit": "Where our DFT code holds a lanthanide's 4f shell in the core, it uses pslibrary's PAW files with an added f projector. That projector was set by agreement with VASP, so a repeat in VASP isn't wholly independent. "}, "run_times": ["melt and quench of 2 cells with the learned potential PET-MAD, 64 runs (164 atoms): 3,241 to 6,886 s each on 4 vCPUs (AMD EPYC, Intel Xeon).", "r²SCAN relaxation in our DFT code, 128 runs (164 atoms): 120 to 968 s each on 16 vCPUs (AMD EPYC, Intel Xeon).", "HSE06 single point in our DFT code, 4 runs (164 atoms): 566 to 756 s each on 16 vCPUs (AMD EPYC, Intel Xeon)."]}